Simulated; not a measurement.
{"formula": "NaUO3", "space_group": "R3c", "property": "magnetic ground state among collinear orders", "method": {"name": "r²SCAN+U (U = 1 eV on uranium)", "program": "dft", "known_error": "On oxides and halides of Ce and uranium we have tested it on only two measured magnets, which are too few to give its error."}, "notes": ["The moments are spins alone, and a site's is that within a sphere whose radius is about 0.4 of its atom's shortest bond.", "The values with spin–orbit coupling rest on a further run, with no atom moved and the spins started along c. All the others leave it out. A small change in an actinide's spin doesn't show that the coupling matters little.", "The moments on uranium are the spins alone, without the orbital moment, which opposes the spin and is usually as large or larger. The real moments on uranium, and their order, may be quite different, or they may vanish.", "In our tests on UO₂, CeO₂ and CeF₃, the gap in r²SCAN+U was about 1 to 3 eV too narrow (against the measured gaps in Chen and Kaltsoyannis, J. Phys. Chem. C 126, 11426, 2022; Lukens et al., Chemical Science, 2023; and Itoh et al., Journal of Luminescence, 2009).", "With spin–orbit coupling a gap in r²SCAN+U is usually too narrow, so it needn't be nearer the real one than the gap without."], "caution": "Some of these results are doubtful; see the notes after them.", "structure": {"cell": {"a": 5.804, "c": 14.77}, "sites": [["Na", "6a", 0, 0, 0], ["U", "6a", 0, 0, 0.2288], ["O", "18b", 0.0732, 0.342, 0.3077]], "relaxed_in": "r²SCAN+U (U = 1 eV on uranium)", "starting_structure": "a guess, made by putting other elements into another crystal's structure, and relaxing or resizing it with learned potentials"}, "values": {"magnetic_order": "antiferromagnetic", "kind_of_order_is_decided_in_this_method": true, "net_moment_μB_per_formula_unit": 0.0, "site_moments_μB": {"U": [0.93, -0.93]}, "with_spin_orbit": {"sizes_of_spin_moments_μB": {"U": 0.86}}, "without_it_on_the_same_k_points": {"sizes_of_spin_moments_μB": {"U": 0.93}}, "list_of_orders": [{"order": "the ground state's order (spins opposed in all of the U–U pairs at 4.16 Å and none at 5.80 Å)", "energy_meV_per_magnetic_atom": -10.8}, {"order": "spins opposed in 2/3 of the U–U pairs at 4.16 Å and 2/3 at 5.80 Å", "energy_meV_per_magnetic_atom": -7.2}, {"order": "spins opposed in half of the U–U pairs at 4.16 Å and none at 5.80 Å", "energy_meV_per_magnetic_atom": -5.4}, {"order": "spins opposed in half of the U–U pairs at 4.16 Å and 2/3 at 5.80 Å", "energy_meV_per_magnetic_atom": -5.4}, {"order": "parallel spins", "energy_meV_per_magnetic_atom": 0}]}, "ground_state": {"method": "r²SCAN+U", "program": "dft", "energy_above_hull_meV_per_atom": 5}, "notes_on_the_results": {"notes": ["By their coarse meshes of k-points, the list's energies can be several meV off.", "The crystal lies 5 meV per atom above another structure of this formula, a measured one (COD 1533800) in space group Pnma.", "Spins are opposed in all of the U–U pairs at 4.16 Å and in none at 5.80 Å. The spins form alternating (001) layers, 2.5 Å apart. The pairs that O bridges at over 140° are U–O–U at 4.16 Å (149°), all opposed.", "This is the lowest state found from seven collinear starts. The list's distances and energies, per U, are from rougher runs with fewer k-points, on the structure relaxed from parallel spins. With the full k-points, and relaxed only where that promised a gain, this state lies 10.8 meV per U below parallel spins. Relaxing this order promised next to no gain, so its structure is the one to which the parallel start relaxed. The list leaves out further states, from −3.6 up.", "The electrons with a U may settle in several states, and this is the lowest that a search found in this cell."]}}